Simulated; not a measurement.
{"formula": "Sc2O3", "space_group": "Ia-3", "property": "relaxed structure and ground state", "method": {"name": "revPBE+D3", "program": "dft", "in_general": "The crystal is relaxed with density functional theory in a plane-wave PAW code, using revPBE+D3, with spin. That is revPBE, a GGA functional, with the D3(BJ) correction for dispersion forces. DFT starts from a learned potential's guess (PET-MAD or PET-OMat) where that lies near the starting structure, and from the starting structure too where the guess goes far. A few collinear magnetic orders are tried wherever a moment survives, and the relaxation keeps the starting symmetry unless such an order lowers it. All this is at 0 K, for perfectly ordered crystals, without zero-point energy, spin–orbit coupling or a Hubbard U."}, "structure": {"cell": {"a": 9.825}, "sites": [["Sc", "8a", 0, 0, 0], ["Sc", "24d", 0.2859, 0, 0.25], ["O", "48e", 0.0952, 0.1423, 0.6308]], "relaxed_in": "revPBE+D3", "starting_structure": "a measured one from the Crystallography Open Database", "before_relaxation": {"space_group": "Ia-3", "cell": {"a": 9.835}, "sites": [["Sc", "8a", 0, 0, 0], ["Sc", "24d", 0.2849, 0, 0.25], ["O", "48e", 0.0954, 0.1412, 0.6313]]}}, "values": {"volume_Å3_per_atom": 11.86, "density_g_per_cm3": 3.86, "formation_energy_eV_per_atom": -3.549, "band_gap_eV": 3.94, "least_direct_gap_eV": 3.94, "magnetic_order": "none"}, "measured": ["Measured at an unlisted temperature: a = 9.835 Å (Crystal Growth & Design, 2010; COD 4501808). The relaxed volume is 0.3% smaller. In the measured cell, the relaxed fractional coordinates put every atom within 0.02 Å of its measured place."], "notes_on_the_results": {"notes": ["Relaxed Sc₂O₃: space group Ia-3, 40 atoms in the primitive cell, 11.86 Å³ per atom, 3.86 g/cm³", "Neighbours: Sc1 has 6 O at 2.12 Å [ScO₆ octahedron, angles 81 to 99°]. Sc2 has 6 O (2 at 2.08, 2 at 2.11 and 2 at 2.17 Å). O has 4 Sc at 2.08 to 2.17 Å. The shortest Sc–Sc distance is 3.23 Å.", "Formation energy: −3.549 eV per atom, from hcp Sc (space group P6_3/mmc) and O₂ molecules.", "Magnetism: no moments survive from a start with parallel spins.", "Band gap (revPBE+D3): 3.94 eV, direct, at Γ."]}, "run_times": {"this_calculation": ["The learned potential PET-MAD, first guess at the structure, which DFT may not use (40 atoms): 12 s on 4 vCPUs (AMD EPYC).", "revPBE+D3 single point, 2 runs (40 atoms): 10 s (5×5×5 k-mesh) and 16 s (3×3×3 k-mesh, spin-polarised) on 4 vCPUs (AMD EPYC).", "revPBE+D3 relaxation (40 atoms, 3×3×3 k-mesh, 5 steps): 27 s on 4 vCPUs (AMD EPYC).", "revPBE+D3 single point with band energies (40 atoms, 3×3×3 k-mesh, bands at 25 k-points): 10 s on 16 vCPUs (AMD EPYC).", "revPBE+D3 single point with band energies (40 atoms, 3×3×3 k-mesh, bands at 2 k-points): 6 s on 4 vCPUs (AMD EPYC).", "s-dftd3, D3 dispersion energies at several volumes (40 atoms): 1 s on 4 vCPUs (AMD EPYC).", "Together these used 7.5 vCPU-minutes."]}}